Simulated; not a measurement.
{"title": "Infrared bands of the groups that end hydroxylated anatase TiO₂(001), with 4.7 terminal OH per nm²", "sort": "a face's ending", "surface": "hydroxylated anatase TiO₂(001), with 4.7 terminal OH per nm²", "series": [{"series": "faces that are ended with OH", "what_changes": "the surface", "here": "hydroxylated anatase TiO₂(001), with 4.7 terminal OH per nm²"}], "method": {"structures": "The slab was cut from the bulk crystal, with 4 trilayers, of which the lowest 2 are held. Split water has opened every third row of its Ti–O–Ti bridges, at places that were sought with the learned potential PET-MAD and ranked in r²SCAN+rVV10. Its back has the same ending, which is held too. The spacing of the opened rows is this cell's, and the slab leaves out the real clean face's reconstruction. One OH in six gives no hydrogen bond. r²SCAN+rVV10 in our DFT code relaxed the slab. The periodic cell is 11.33 by 11.33 Å at 90°, with about 10 Å of vacuum along z. For this record each method relaxed all but the 63 held atoms again, in that same cell, by our quasi-Newton optimiser on VASP's forces, to 0.015 eV/Å unless a doubt says otherwise.", "dft": "Plane-wave PAW DFT in VASP 6.6.1, with a cutoff of 520 eV, a 2×2 mesh of k-points shifted from Γ by 0.5 and 0.5 of a step, Gaussian smearing of 0.01 eV, a dipole correction, and no spin unless a note says so. A value is r²SCAN+rVV10's unless it names another method.", "vibrations": "Each method's force constants are from central differences of its forces, at ±0.03 Å, or ±0.015 Å for an H on C, N, O, F or another H. Only the atoms whose positions are listed move: the top's ending groups, and usually the atoms that hold them. The others are held in place, and atoms that a translation of the slab relates share their constants.", "bands": "A band gathers nearby modes with one assignment, and gives their summed intensity and their mean wavenumber, weighted by the intensities of r²SCAN+rVV10's modes. Another method's modes, and those with every moving H replaced by D, are matched by overlap, and left out where that is poor. Modes under 300 cm⁻¹ aren't given, nor the slab's own, nor most that are dark because like groups move out of phase. A band's coupling is the kinetic energy that the held neighbours would have as free masses, as a share of its own. It's stated from 4%, where the band is less sure, and the band is left out from 8%, or from 30% for a ligand's own motion. Some that are given still lie among the slab's own phonons, and would mix with them.", "assignments": "Our code makes the assignments, by each bond's share of the potential energy and the bends' kinetic energies. Shares are rough for bends, and for bonds in a ring or a bridge, so a name with a share under half is unsure too. “On” lists a group's bonded neighbours, and a dash says nothing of a bond's order. A group is called hydrogen-bonded if its H points towards a C, N, O or F within 2.2 Å, and weakly so within 2.6 Å. Those limits are 2.3 and 2.9 Å for a heavier chalcogen or halogen, and 1.8 and 2.05 Å for a hydride. A force constant is the Cartesian one between the bond's two atoms, along the bond, and not a valence one.", "intensities": "An intensity is the usual double-harmonic one, per mole of cells, for only the named directions of the field. The normal one is from the slope of the whole cell's dipole, so it includes the slab's screening, and is that for a field in the vacuum. The in-plane one sums both directions, from PBEsol's Born charges by perturbation theory, with no dipole correction. These are rough on so few k-points, and what their sum misses zero by is taken off the slab's own heavy atoms.", "anharmonicity": "“With anharmonicity” is an estimate for stretches of H, which takes each bond as a Morse oscillator whose exponent is from DFT's forces at ±0.06 Å, with one exponent for all of a carbon's H. It's rough for hydrogen-bonded groups."}, "known_errors": ["Against 27 measured bands of groups on oxides and nitrides, mostly as powders or films, r²SCAN+rVV10's wavenumbers (with anharmonicity for stretches of H, and otherwise harmonic) are a median 1.5% off, or 27 cm⁻¹, with 11 too high. 25 are within 6%, and the worst is 9% off. Of 24 differences of 20 cm⁻¹ or more between like bands, 19 have the right sign, and their median error is 60%. 2 more measured bands couldn't be matched with a calculated one. 1 hadn't finished, and couldn't turn the verdict. That missed our marks, which were a median of 2.5%, nine in ten within 6%, four signs in five, and differences to 50%.", "Intensities weren't checked on surfaces. In 21 measured bands of 8 small gases, r²SCAN+rVV10's are a median 18% off, and lie between 0.7 and 1.6 times the measured ones, which are themselves unsure by 10 to 20%.", "On 10 structures, letting one more shell of atoms move moved the bands above 1200 cm⁻¹ by a median of under 0.1% (at most 0.9%), and moved or split the lower ones by a median 0.7% (at most 7.4%). The former's intensities of over 10 km/mol changed by a median of under 1% (at most 87%).", "On 10 structures, a cutoff of 800 eV with finer grids (or on a metal a finer k-mesh and semicore shells) moved the bands above 1200 cm⁻¹ by a median 0.4% (at most 0.9%), and moved or split the lower ones by a median 0.2% (at most 2.1%). The former's intensities of over 10 km/mol changed by a median 3% (at most 25%).", "Wavenumbers are unscaled, and are for this one structure at rest, with its periodic images moving in phase. Overtones, Fermi resonances, line widths, temperature, other conformers and sites, and coupling to groups that are held are all left out."], "on_this_surface": {"moving_atoms": "Ti₆H₆O₆", "modes_given": "23 of 54", "bands": [{"assignment": "O–H stretch of OH on Ti", "at": "O123", "modes": 1, "harmonic_per_cm": {"r²SCAN+rVV10": 3787, "rev-vdW-DF2": 3676, "PBEsol": 3707}, "with_anharmonicity_per_cm": 3602, "harmonic_with_D_per_cm": 2756, "normal_intensity_km_per_mol": {"r²SCAN+rVV10": 63, "rev-vdW-DF2": 70, "PBEsol": 80}, "in_plane_intensity_km_per_mol": {"PBEsol": 20}, "bond_Å": {"r²SCAN+rVV10": 0.964, "rev-vdW-DF2": 0.974, "PBEsol": 0.973}, "force_constant_eV_per_Å2": 49.1}, {"assignment": "O–H stretch of weakly hydrogen-bonded OH on Ti", "at": "O115 O118", "modes": 2, "harmonic_per_cm": {"r²SCAN+rVV10": 3581, "rev-vdW-DF2": 3421, "PBEsol": 3272}, "range_per_cm": [3575, 3590], "with_anharmonicity_per_cm": 3374, "harmonic_with_D_per_cm": 2607, "normal_intensity_km_per_mol": {"r²SCAN+rVV10": 17, "rev-vdW-DF2": 13, "PBEsol": 6.3}, "in_plane_intensity_km_per_mol": {"PBEsol": 2000}, "bond_Å": {"r²SCAN+rVV10": 0.976, "rev-vdW-DF2": 0.988, "PBEsol": 0.997}, "force_constant_eV_per_Å2": 44.2, "hydrogen_bond": "2.23 Å from H to O"}, {"assignment": "O–H stretch of hydrogen-bonded OH on Ti", "at": "O119", "modes": 1, "harmonic_per_cm": {"r²SCAN+rVV10": 3074, "rev-vdW-DF2": 2925, "PBEsol": 2707}, "with_anharmonicity_per_cm": 2745, "harmonic_with_D_per_cm": 2244, "normal_intensity_km_per_mol": {"r²SCAN+rVV10": 9.4, "rev-vdW-DF2": 9.9, "PBEsol": 11}, "in_plane_intensity_km_per_mol": {"PBEsol": 13000}, "bond_Å": {"r²SCAN+rVV10": 0.997, "rev-vdW-DF2": 1.011, "PBEsol": 1.026}, "force_constant_eV_per_Å2": 32.8, "hydrogen_bond": "1.60 Å from H to O"}, {"assignment": "O–H stretch of hydrogen-bonded OH on Ti", "at": "O116 O117", "modes": 2, "harmonic_per_cm": {"r²SCAN+rVV10": 2970, "rev-vdW-DF2": 2838, "PBEsol": 2631}, "range_per_cm": [2946, 2979], "by_field_per_cm": {"normal": 2960, "in_plane": 2970}, "with_anharmonicity_per_cm": 2616, "harmonic_with_D_per_cm": 2171, "normal_intensity_km_per_mol": {"r²SCAN+rVV10": 31, "rev-vdW-DF2": 32, "PBEsol": 33}, "in_plane_intensity_km_per_mol": {"PBEsol": 10000}, "bond_Å": {"r²SCAN+rVV10": 1.002, "rev-vdW-DF2": 1.016, "PBEsol": 1.031}, "force_constant_eV_per_Å2": 30.7, "hydrogen_bond": "1.57 Å from H to O"}, {"assignment": "torsion of OH on Ti", "at": "O117 O119", "share_percent": 56, "mixed_with": "bend of OH on Ti (43%)", "modes": 1, "harmonic_per_cm": {"r²SCAN+rVV10": 1015, "rev-vdW-DF2": 1017, "PBEsol": 1110}, "harmonic_with_D_per_cm": 745, "normal_intensity_km_per_mol": {"r²SCAN+rVV10": 0.0, "rev-vdW-DF2": 0.2, "PBEsol": 0.2}, "in_plane_intensity_km_per_mol": {"PBEsol": 160}}, {"assignment": "bend of OH on Ti", "at": "O115 O116 O118", "share_percent": 65, "mixed_with": "torsion of OH on Ti (33%)", "modes": 2, "harmonic_per_cm": {"r²SCAN+rVV10": 986, "rev-vdW-DF2": 980, "PBEsol": 1053}, "range_per_cm": [981, 990], "by_field_per_cm": {"normal": 989, "in_plane": 983}, "harmonic_with_D_per_cm": 724, "normal_intensity_km_per_mol": {"r²SCAN+rVV10": 99, "rev-vdW-DF2": 87, "PBEsol": 67}, "in_plane_intensity_km_per_mol": {"PBEsol": 150}}, {"assignment": "bend of OH on Ti", "at": "O117 O119", "share_percent": 68, "mixed_with": "Ti–O stretch of OH on Ti (22%)", "modes": 2, "harmonic_per_cm": {"r²SCAN+rVV10": 883, "rev-vdW-DF2": 872, "PBEsol": 931}, "range_per_cm": [864, 890], "by_field_per_cm": {"normal": 888, "in_plane": 883}, "harmonic_with_D_per_cm": 641, "normal_intensity_km_per_mol": {"r²SCAN+rVV10": 21, "rev-vdW-DF2": 21, "PBEsol": 29}, "in_plane_intensity_km_per_mol": {"PBEsol": 310}}, {"assignment": "Ti–O stretch of OH on Ti", "at": "O116 O117 O119", "share_percent": 58, "mixed_with": "bend of OH on Ti (18%); torsion of OH on Ti (16%)", "modes": 4, "harmonic_per_cm": {"r²SCAN+rVV10": 813, "rev-vdW-DF2": 796}, "range_per_cm": [796, 842], "by_field_per_cm": {"normal": 824, "in_plane": 809}, "normal_intensity_km_per_mol": {"r²SCAN+rVV10": 170, "rev-vdW-DF2": 150}, "bond_Å": {"r²SCAN+rVV10": 1.77, "rev-vdW-DF2": 1.779, "PBEsol": 1.772}, "force_constant_eV_per_Å2": 23.0}, {"assignment": "bend of OH on Ti", "at": "O115 O118", "share_percent": 50, "mixed_with": "torsion of OH on Ti (31%)", "modes": 2, "harmonic_per_cm": {"r²SCAN+rVV10": 753, "rev-vdW-DF2": 749, "PBEsol": 818}, "range_per_cm": [750, 759], "harmonic_with_D_per_cm": 552, "normal_intensity_km_per_mol": {"r²SCAN+rVV10": 1.7, "rev-vdW-DF2": 2.7, "PBEsol": 9.6}, "in_plane_intensity_km_per_mol": {"PBEsol": 160}}, {"assignment": "Ti–O stretch of OH on Ti", "at": "O115 O118 O123", "share_percent": 77, "modes": 3, "harmonic_per_cm": {"r²SCAN+rVV10": 650, "rev-vdW-DF2": 629, "PBEsol": 631}, "range_per_cm": [645, 658], "harmonic_with_D_per_cm": 632, "normal_intensity_km_per_mol": {"r²SCAN+rVV10": 42, "rev-vdW-DF2": 41, "PBEsol": 18}, "in_plane_intensity_km_per_mol": {"PBEsol": 1200}, "bond_Å": {"r²SCAN+rVV10": 1.843, "rev-vdW-DF2": 1.853, "PBEsol": 1.847}, "force_constant_eV_per_Å2": 16.7}, {"assignment": "bend of OH on Ti", "at": "O123", "share_percent": 45, "mixed_with": "Ti–O stretch of OH on Ti (36%)", "coupling_percent": 4, "modes": 1, "harmonic_per_cm": {"r²SCAN+rVV10": 617, "rev-vdW-DF2": 604, "PBEsol": 610}, "normal_intensity_km_per_mol": {"r²SCAN+rVV10": 1.2, "rev-vdW-DF2": 0.6, "PBEsol": 14}, "in_plane_intensity_km_per_mol": {"PBEsol": 400}}, {"assignment": "torsion of OH on Ti", "at": "O115 O118", "modes": 2, "harmonic_per_cm": {"r²SCAN+rVV10": 513, "rev-vdW-DF2": 526, "PBEsol": 628}, "range_per_cm": [506, 537], "by_field_per_cm": {"normal": 536, "in_plane": 510}, "harmonic_with_D_per_cm": 372, "normal_intensity_km_per_mol": {"r²SCAN+rVV10": 80, "rev-vdW-DF2": 69, "PBEsol": 68}, "in_plane_intensity_km_per_mol": {"PBEsol": 510}}], "agreement": "rev-vdW-DF2's wavenumbers lie a mean 2.0% below r²SCAN+rVV10's, and it agrees on the order of 15 of 15 pairs of bands 20 to 200 cm⁻¹ apart. PBEsol's wavenumbers lie a mean 1.3% above r²SCAN+rVV10's, and it agrees on the order of 9 of 10 pairs of bands 20 to 200 cm⁻¹ apart.", "positions_Å": "Ti103 3.77 6.11 14.23; Ti104 7.54 1.38 14.23; Ti105 0.01 6.10 14.26; Ti106 0.00 1.44 14.27; Ti107 3.79 1.42 14.27; Ti108 -3.77 6.06 14.31; O115 3.41 4.98 15.64; O116 0.26 5.03 15.65; O117 4.07 2.50 15.66; O118 7.21 2.50 15.65; O119 -3.71 5.05 15.74; H120 3.86 3.47 15.72; H121 0.10 4.04 15.76; H122 -3.78 4.05 15.79; O123 -0.05 2.49 15.79; H124 2.47 4.98 15.91; H125 6.27 2.49 15.93; H126 -0.59 2.21 16.54"}, "run_times": ["r²SCAN+rVV10 relaxation in VASP, after a rough warm-up in PBEsol, 2 runs (126 atoms): 9,522 to 31,933 s each on 32 vCPUs (AMD EPYC).", "r²SCAN+rVV10 force constants and dipole derivatives by finite differences in VASP, after a rough warm-up in PBEsol, 9 runs (126 atoms): 12,418 to 19,983 s each on 32 vCPUs (AMD EPYC, Intel Xeon).", "rev-vdW-DF2 relaxation in VASP, after a rough warm-up in PBEsol, 2 runs (126 atoms): 5,105 to 27,585 s each on 32 vCPUs (AMD EPYC).", "rev-vdW-DF2 force constants and dipole derivatives by finite differences in VASP, after a rough warm-up in PBEsol, 5 runs (126 atoms): 5,822 to 19,182 s each on 32 vCPUs (AMD EPYC, Intel Xeon).", "PBEsol relaxation in VASP, after a rough warm-up in PBEsol, 2 runs (126 atoms): 4,232 to 22,803 s each on 32 vCPUs (AMD EPYC).", "PBEsol force constants and dipole derivatives by finite differences in VASP, after a rough warm-up in PBEsol, 5 runs (126 atoms): 5,696 to 14,013 s each on 32 vCPUs (AMD EPYC, Intel Xeon).", "PBEsol Born charges by perturbation theory in VASP, after a rough warm-up in PBEsol (126 atoms): 5,254 s on 32 vCPUs (AMD EPYC)."]}